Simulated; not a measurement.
{"formula": "C14H13IN2O3", "space_group": "P-1", "property": "electric field gradients and quadrupole couplings", "method": {"name": "r²SCAN+rVV10", "program": "dft", "known_error": "In our tests on 74 crystals, 83 quadrupole couplings of various elements lay typically 10% from the measured ones, and within 25% four times in five, though small ones can be far off."}, "notes": ["The gradients are for atoms at rest. Vzz is the tensor's principal value of largest size. A coupling is the size of eQVzz/h, for the isotope's tabulated quadrupole moment Q (Stone, IAEA, INDC(NDS)-0833, 2021). A site's number counts its element's sites in the structure's order.", "Spin–orbit coupling is left out, which can move the gradients at and beside I. In our tests it moved some heavy elements' by next to nothing, and Bi's in Bi₂Se₃ by over half.", "Our tests had no ²H, and no ¹⁴N in a molecule. Where water or a CH₃, NH₃ or NH₄ group turns, a measured coupling is an average, and can be far smaller.", "The remaining notes are on the crystal's structure and ground state.", "In a crystal of molecules, the gap in r²SCAN+rVV10 was typically 35 to 45% narrower than by G₀W₀ in our tests."], "caution": "Some of these results are doubtful; see the notes after them.", "values": {"sites": {"C1": {"Vzz_1e21_V_per_m2": 2.88, "asymmetry": 0.25}, "C2": {"Vzz_1e21_V_per_m2": 1.97, "asymmetry": 0.22}, "C3": {"Vzz_1e21_V_per_m2": -2.26, "asymmetry": 0.11}, "C4": {"Vzz_1e21_V_per_m2": 2.27, "asymmetry": 0.8}, "C5": {"Vzz_1e21_V_per_m2": 3.24, "asymmetry": 0.31}, "C6": {"Vzz_1e21_V_per_m2": 2.03, "asymmetry": 0.23}, "C7": {"Vzz_1e21_V_per_m2": 3.07, "asymmetry": 0.2}, "C8": {"Vzz_1e21_V_per_m2": 4.76, "asymmetry": 0.03}, "C9": {"Vzz_1e21_V_per_m2": -3.45, "asymmetry": 0.06}, "C10": {"Vzz_1e21_V_per_m2": -3.6, "asymmetry": 0.06}, "C11": {"Vzz_1e21_V_per_m2": 2.29, "asymmetry": 0.28}, "C12": {"Vzz_1e21_V_per_m2": -2.66, "asymmetry": 0.27}, "C13": {"Vzz_1e21_V_per_m2": 2.03, "asymmetry": 0.32}, "C14": {"Vzz_1e21_V_per_m2": 4.77, "asymmetry": 0.05}, "H1": {"Vzz_1e21_V_per_m2": 2.9, "asymmetry": 0.08, "isotope": "2H", "quadrupole_coupling_size_MHz": 0.2, "highest_NQR_line_MHz": 0.154}, "H2": {"Vzz_1e21_V_per_m2": 2.92, "asymmetry": 0.05, "isotope": "2H", "quadrupole_coupling_size_MHz": 0.202, "highest_NQR_line_MHz": 0.154}, "H3": {"Vzz_1e21_V_per_m2": 2.83, "asymmetry": 0.06, "isotope": "2H", "quadrupole_coupling_size_MHz": 0.195, "highest_NQR_line_MHz": 0.149}, "H4": {"Vzz_1e21_V_per_m2": 2.67, "asymmetry": 0.09, "isotope": "2H", "quadrupole_coupling_size_MHz": 0.184, "highest_NQR_line_MHz": 0.142}, "H5": {"Vzz_1e21_V_per_m2": 2.67, "asymmetry": 0.09, "isotope": "2H", "quadrupole_coupling_size_MHz": 0.185, "highest_NQR_line_MHz": 0.143}, "H6": {"Vzz_1e21_V_per_m2": 2.94, "asymmetry": 0.09, "isotope": "2H", "quadrupole_coupling_size_MHz": 0.203, "highest_NQR_line_MHz": 0.157}, "H7": {"Vzz_1e21_V_per_m2": 2.88, "asymmetry": 0.06, "isotope": "2H", "quadrupole_coupling_size_MHz": 0.199, "highest_NQR_line_MHz": 0.152}, "H8": {"Vzz_1e21_V_per_m2": 2.69, "asymmetry": 0.08, "isotope": "2H", "quadrupole_coupling_size_MHz": 0.186, "highest_NQR_line_MHz": 0.143}, "H9": {"Vzz_1e21_V_per_m2": 2.76, "asymmetry": 0.09, "isotope": "2H", "quadrupole_coupling_size_MHz": 0.191, "highest_NQR_line_MHz": 0.148}, "H10": {"Vzz_1e21_V_per_m2": 2.87, "asymmetry": 0.07, "isotope": "2H", "quadrupole_coupling_size_MHz": 0.198, "highest_NQR_line_MHz": 0.152}, "H11": {"Vzz_1e21_V_per_m2": 2.76, "asymmetry": 0.09, "isotope": "2H", "quadrupole_coupling_size_MHz": 0.191, "highest_NQR_line_MHz": 0.148}, "H12": {"Vzz_1e21_V_per_m2": 2.69, "asymmetry": 0.08, "isotope": "2H", "quadrupole_coupling_size_MHz": 0.186, "highest_NQR_line_MHz": 0.143}, "H13": {"Vzz_1e21_V_per_m2": 2.86, "asymmetry": 0.09, "isotope": "2H", "quadrupole_coupling_size_MHz": 0.198, "highest_NQR_line_MHz": 0.153}, "O1": {"Vzz_1e21_V_per_m2": 21.4, "asymmetry": 0.91, "isotope": "17O", "quadrupole_coupling_size_MHz": 13.2, "highest_NQR_line_MHz": 3.55}, "O2": {"Vzz_1e21_V_per_m2": 17.2, "asymmetry": 0.64, "isotope": "17O", "quadrupole_coupling_size_MHz": 10.6, "highest_NQR_line_MHz": 2.99}, "O3": {"Vzz_1e21_V_per_m2": 16.9, "asymmetry": 0.62, "isotope": "17O", "quadrupole_coupling_size_MHz": 10.5, "highest_NQR_line_MHz": 2.95}, "N1": {"Vzz_1e21_V_per_m2": -8.94, "asymmetry": 0.63, "isotope": "14N", "quadrupole_coupling_size_MHz": 4.42, "highest_NQR_line_MHz": 4.01}, "N2": {"Vzz_1e21_V_per_m2": 3.17, "asymmetry": 0.58, "isotope": "14N", "quadrupole_coupling_size_MHz": 1.57, "highest_NQR_line_MHz": 1.4}, "I": {"Vzz_1e21_V_per_m2": 117, "asymmetry": 0.15, "Vzz_axis": "towards a neighbouring C", "isotope": "127I", "quadrupole_coupling_size_MHz": 1950, "highest_NQR_line_MHz": 582}}}, "structure": {"cell": {"a": 7.761, "b": 9.486, "c": 10.046, "alpha": 114.08, "beta": 91.57, "gamma": 97.04}, "sites": [["C", "2i", 0.0042, 0.2819, 0.2837], ["C", "2i", 0.0614, 0.321, 0.4282], ["C", "2i", 0.1364, 0.7705, 0.1393], ["C", "2i", 0.1213, 0.2577, 0.1772], ["C", "2i", 0.1438, 0.9167, 0.2582], ["C", "2i", 0.2191, 0.9424, 0.3944], ["C", "2i", 0.2151, 0.6542, 0.1607], ["C", "2i", 0.1949, 0.3656, 0.7083], ["C", "2i", 0.2397, 0.3381, 0.4662], ["C", "2i", 0.288, 0.8229, 0.4152], ["C", "2i", 0.289, 0.6792, 0.2961], ["C", "2i", 0.3, 0.2789, 0.216], ["C", "2i", 0.3586, 0.3213, 0.3602], ["C", "2i", 0.3436, 0.9749, 0.6717], ["H", "2i", 0.0324, 0.663, 0.4911], ["H", "2i", 0.0907, 1.0099, 0.2444], ["H", "2i", 0.1337, 0.7352, 0.7493], ["H", "2i", 0.1246, 0.466, 0.7451], ["H", "2i", 0.1026, 0.2574, 0.6649], ["H", "2i", 0.2239, 0.056, 0.484], ["H", "2i", 0.2117, 0.5422, 0.0686], ["H", "2i", 0.2079, 0.9928, 0.6861], ["H", "2i", 0.2776, 0.3703, 0.7997], ["H", "2i", 0.348, 0.5896, 0.3133], ["H", "2i", 0.3975, 0.9577, 0.7641], ["H", "2i", 0.4194, 0.0765, 0.6651], ["H", "2i", 0.496, 0.3391, 0.3935], ["O", "2i", 0.1157, 0.0883, 0.9349], ["O", "2i", 0.3108, 0.369, 0.6009], ["O", "2i", 0.3562, 0.8354, 0.5451], ["N", "2i", 0.0612, 0.7235, -0.0026], ["N", "2i", 0.054, 0.2019, 0.0262], ["I", "2i", 0.4906, 0.266, 0.0688]], "relaxed_in": "r²SCAN+rVV10", "starting_structure": "a measured one from the Crystallography Open Database"}, "ground_state": {"method": "r²SCAN+rVV10", "program": "dft", "energy_above_hull_meV_per_atom": 361, "magnetic_order": "none"}, "notes_on_the_results": {"notes": ["By Löwdin's projections, I's p orbital along the axis of Vzz holds 1.06 electrons, and the two across it 1.94 each on average. These counts move charge from anions to cations, so they compare only between sites with like neighbours, and to about 0.03 electron. In our tests such counts followed large changes of a gradient, but not always those of about 10%.", "Where the asymmetry is near 1, Vzz's sign and axis say little.", "The remaining notes are on the crystal's structure and ground state.", "Its volume ends 8% smaller than in the measured structure from which it began. The calculation leaves out thermal and zero-point expansion."]}, "run_times": {"this_property": ["r²SCAN+rVV10 single point with electric field gradients (66 atoms, 60 k-points): 43 s on 16 vCPUs (Intel Xeon).", "r²SCAN+rVV10 single point (66 atoms, 60 k-points): 80 s on 16 vCPUs (Intel Xeon).", "Together these used 33 vCPU-minutes."]}}